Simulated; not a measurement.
{"formula": "Hf2Si0.25Ni0.75", "space_group": "I4/mcm", "property": "random alloy", "of": {"alloy": "Hf2Si1-xNix", "x": 0.75}, "method": {"name": "r²SCAN on a special quasirandom cell of 60 atoms, at 0 K and without the entropy of mixing", "program": "The DFT code, and icet 4.0 for the arrangement", "known_error": "We have no test on such alloys, and in our tests on eight alloys of two metals, the mixing energy missed the measured or fitted one by 17 meV per atom on average, and by 48 in Cu–Au."}, "notes": ["The distances are means over each shared site's 10 nearest atoms.", "The formation energy is relative to hcp Hf, ferromagnetic fcc Ni and diamond Si."], "values": {"mixing_energy_meV_per_atom": 34.2, "interaction_parameter_eV_per_shared_site": 0.547, "formation_energy_eV_per_atom": -0.403, "density_g_per_cm3": 12.55, "volume_Å3_per_atom": 18.0, "volume_above_vegards_law_percent": 0.4, "mean_nearest_neighbour_distances_Å": {"Hf–Si": 2.76, "Hf–Ni": 2.74, "Si–Si": 2.72, "Si–Ni": 2.63, "Ni–Ni": 2.58}}, "structure": {"cell": {"a": 6.437, "c": 5.213}, "sites": [["Hf", "8h", 0.1619, 0.6619, 0], [{"Si": 0.25, "Ni": 0.75}, "4a", 0, 0, 0.25]], "relaxed_in": "r²SCAN", "starting_structure": "one between the relaxed Hf2Si and Hf2Ni, both begun in the structure of Hf2Si, which is a calculated one from the Materials Project"}, "ground_state": {"method": "r²SCAN", "program": "dft", "energy_above_hull_meV_per_atom": 44}, "notes_on_the_results": {"notes": ["Among measured and predicted phases the hull is of HfNi (Cmcm), Hf2Si (I4/mcm) and Hf, and lies 10 meV per atom below the end members in this structure, from which the mixing energy is taken.", "The mixing energy takes the end members on the cell's own k-points, and would be 34.0 meV per atom with them on their usual meshes. In our tests on small cells of metals, the k-points left errors of up to 4 meV per atom in the mixing energy.", "Neither end member was found to have moments, and the cell was calculated without spin. Another cell, which was started with parallel spins on Ni, gave a mixing energy of 34.2 meV per atom, at x = 0.75.", "The structure is the supercell's average, in Hf2Si's symmetry, and the atoms lie up to 0.07 Å from its sites. A learned potential took the relaxation's first steps, and DFT finished it."]}, "run_times": {"this_property": ["r²SCAN single point, 5 runs (6 atoms): from 5 s (7×7×7 k-mesh, light settings) to 9 s (7×7×7 k-mesh, spin-polarised, light settings) on 4 vCPUs (AMD EPYC), summing to 37 s.", "r²SCAN relaxation (6 atoms, 7×7×7 k-mesh, 5 steps): 10 s on 4 vCPUs (AMD EPYC).", "r²SCAN single point with band energies (6 atoms, 8×8×8 k-mesh, bands at 216 k-points): 19 s on 4 vCPUs (AMD EPYC).", "r²SCAN single point with density of states (6 atoms, 6×6×6 k-mesh, 12×12×12 k-mesh for the density of states): 12 s on 4 vCPUs (AMD EPYC).", "r²SCAN+SOC single point with density of states (6 atoms, 6×6×6 k-mesh, 12×12×12 k-mesh for the density of states): 15 s on 16 vCPUs (AMD EPYC).", "The learned potential PET-OMat, first guess at the structure, which DFT may not use (6 atoms): 10 s on 4 vCPUs (Intel Xeon).", "r²SCAN single point, 13 runs: from 7 s (6 atoms, 7×7×7 k-mesh, light settings) to 37 s (12 atoms, 144 k-points, spin-polarised, light settings) on 4 vCPUs (AMD EPYC), summing to 4.3 min.", "r²SCAN single point, 3 runs: from 35 s (6 atoms, 1,000 k-points) to 7.8 min (60 atoms, 100 k-points) on 16 vCPUs (AMD EPYC), summing to 16 min.", "r²SCAN relaxation (6 atoms, 320 k-points, 6 steps): 16 s on 4 vCPUs (AMD EPYC).", "r²SCAN relaxation (60 atoms, 48 k-points, 5 steps): 6.3 min on 16 vCPUs (AMD EPYC).", "r²SCAN relaxation, 2 runs (60 atoms, 48 k-points, spin-polarised, 5 steps): 12 to 14 min each on 32 vCPUs (AMD EPYC).", "r²SCAN single point with band energies (6 atoms, 432 k-points, bands at 216 k-points): 21 s on 4 vCPUs (AMD EPYC).", "The learned potential PET-OMat, relaxations of the shaken end members, with the choice of their supercell (60 atoms): 18 s on 4 vCPUs (AMD EPYC).", "icet and the learned potential PET-OMat, search for a special quasirandom structure, and its relaxation to start DFT from (60 atoms): 21 s on 4 vCPUs (AMD EPYC).", "Together these used 20 vCPU-hours.", "Of these, the runs added for a random alloy's supercell (methods run: r²SCAN, a learned potential) used 20 vCPU-hours.", "A calculation may also rest on runs that weren't added for it.", "Its runs, timed or not, include those on its pure end members."]}}